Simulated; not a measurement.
{"formula": "Tl2HgSnBr4", "space_group": "C2/m", "property": "spin–orbit splittings at the band edges", "method": {"name": "r²SCAN with spin–orbit coupling", "program": "dft", "known_error": "In our tests on 11 semiconductors with no atom heavier than tellurium, r²SCAN's split-off energies were typically 5% under the measured ones (in Carrier and Wei, arXiv:cond-mat/0403409), while its gaps are usually too narrow, and its spin splittings have had only one test against measurement (Sakano et al., arXiv:1205.3005)."}, "notes": ["The bands, and so the gap, were made self-consistent with spin–orbit coupling, with no atom moved.", "The crystal has an inversion, which with time reversal keeps every level twofold, so no band's spins are split.", "Coordinates of k are in the reciprocal axes of the conventional cell.", "The remaining notes are on the crystal's structure and ground state.", "Without spin–orbit coupling, the gap in r²SCAN+rVV10 of a halide of Tl or Pb is typically about 10% too narrow.", "With spin–orbit coupling a gap in r²SCAN+rVV10 is usually too narrow, so it needn't be nearer the real one than the gap without."], "values": {"r²SCAN_gap_without_the_coupling_eV": 1.87, "r²SCAN_gap_with_the_coupling_eV": 1.71, "valence_top_at": "zone-boundary point k = (0.5, 0.5, −0.5)", "conduction_bottom_at": "zone-boundary point k = (0.5, 0.5, −0.5)", "valence_spin_splitting_meV": 0, "valence_spin_splitting_coefficient_α_eV_Å": 0, "conduction_spin_splitting_meV": 0, "conduction_spin_splitting_coefficient_α_eV_Å": 0}, "structure": {"cell": {"a": 13.155, "b": 4.492, "c": 9.346, "beta": 111.35}, "sites": [["Tl", "4i", 0.3128, 0, 0.8002], ["Hg", "2a", 0, 0, 0], ["Sn", "2d", 0, 0.5, 0.5], ["Br", "4i", 0.1266, 0, 0.4334], ["Br", "4i", 0.3525, 0, 0.176]], "relaxed_in": "r²SCAN+rVV10", "starting_structure": "a calculated one from the Alexandria database"}, "ground_state": {"method": "r²SCAN+rVV10", "program": "dft", "energy_above_hull_meV_per_atom": 43, "magnetic_order": "none"}, "notes_on_the_results": {"notes": ["Without the coupling, neither edge is a threefold level that lies clear of the other bands, so no split-off energy is given."]}, "run_times": {"this_property": ["r²SCAN single point, 2 runs (8 atoms): 12 s (36 k-points) and 20 s (144 k-points) on 4 vCPUs (AMD EPYC).", "r²SCAN single point with band energies, 3 runs (8 atoms, 36 k-points): from 10 s (bands at 15 k-points) to 26 s (bands at 90 k-points) on 4 vCPUs (AMD EPYC), summing to 51 s.", "r²SCAN+SOC single point with band energies (8 atoms, 36 k-points, with a search for the band edges over many further k-points): 13 s on 16 vCPUs (Intel Xeon).", "Together these used 9.0 vCPU-minutes."]}}